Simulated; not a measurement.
{"material": "Mo(110) on Ti-ended Ti₃SiC₂(0001) (312 MAX structure)", "family": "metal films on conducting carbides and nitrides", "design": {"metal": "Mo(110)", "substrate": "Ti3SiC2(0001):Ti"}, "interface": "Mo(110) on Ti-ended Ti₃SiC₂(0001) (312 MAX structure)", "metal_structure": "bcc", "model": "A clean film on a clean face, at 0 K. It is strained to a common cell with at least six of its atoms to a layer, and never to a smaller one or a multiple of that, even where the two lattices match, so it usually meets the face at many different sites. The work of adhesion is the work to part them, or twice the metal's surface energy if that is less. The contact angle follows from it by the Young–Dupré equation.", "method": "r²SCAN+rVV10 with PAW at 450 eV, in the DFT code. The learned potential PET-MAD searched for the face's reconstruction and the film's placing, and DFT relaxed the lowest that it found, with the ceramic's lower half held and the film's outer layers rigid. There is no dipole correction. Each material's crystal and surface energy, and an insulator's band edges, were calculated once beforehand, and aren't among this design's timed runs.", "check_against_measurements": {"summary": "The work of adhesion was compared with published wetting, mostly read at second hand (Samsonov 1980, Xiao 1996, Nicholas 1998, Frage 2002, and others). Nearly all is of liquid drops, whose works were divided by 0.78, the median ratio of the liquids' measured tensions to the calculated surface energies. Only six pairs on these crystals were scored, too few for a verdict. Changes between Ag, Cu, Co and Ni on TiN were 0.89 J/m² off, against 1.68 for predicting none. The one change of substrate was 2.7 J/m² off, against a single doubtful angle for Co on ZrN, so the least change is supported only for a change of metal. On TiN and TiC, Ag, Cu, Co and Sn came out 0.5 to 1.2 J/m² too high. Pairs that reacted in the laboratory or were disputed were left out, though some are allowed here, such as Co on TiC. The angle was not scored, and the height is unchecked. Those six are all on the rock salt structure. Two that were found later, Cu on Mo₂C and Ag on Ti₂SnC, were missed by 0.1 and 0.2 J/m². The second was calculated to wet fully, so its value is just twice silver's surface energy. The other structures are unchecked, as are films of Sb, Bi and compounds.", "properties": {"work of adhesion": {"bar": "missed, with an error in a change of 1.30 J/m² where at most 0.45 was allowed, on 4 independent changes where 8 were needed", "least_change_taken_as_resolved": "1.5 J/m²"}}}, "warnings": ["This face's ending names its highest atoms, or an ionic crystal's highest cation, which needn't make up its whole outer plane."], "work_of_adhesion_J_per_m2": 4.92, "work_to_part_J_per_m2": 4.92, "work_to_part_before_sides_relax_J_per_m2": 5.08, "work_to_part_by_PET_MAD_J_per_m2": 4.6, "given_back_as_sides_relax_J_per_m2": {"film": 0.08, "ceramic": 0.07}, "contact_angle_degrees": 63, "metal_surface_energy_J_per_m2": 3.37, "ceramic_surface_energy_mean_of_both_faces_J_per_m2": 3.21, "first_layer_above_highest_ceramic_atom_angstrom": 2.44, "first_layer_to_nearest_ceramic_atom": {"Mo–Ti": {"least_angstrom": 2.6, "mean_angstrom": 2.76, "film_atoms": 6, "film_atoms_near_the_least": 6, "near_means_within_angstrom": 0.35}, "Mo–C": {"least_angstrom": 3.61, "mean_angstrom": 3.73, "film_atoms": 6, "film_atoms_near_the_least": 6, "near_means_within_angstrom": 0.35}, "Mo–Si": {"least_angstrom": 9.26, "mean_angstrom": 9.35, "film_atoms": 6, "film_atoms_near_the_least": 6, "near_means_within_angstrom": 0.35}}, "in_the_top_angstrom_of_a_cell_of_the_bare_face": "1 Ti", "area_angstrom2": 40.6, "film_principal_strains": [-0.006, -0.0261], "angle_as_laid_between_film_shortest_in_plane_bond_and_face_shortest_repeat_degrees": 19.1, "k_mesh": [5, 3, 1], "crystals": ["Ti₃SiC₂ is indexed in P63/mmc, with a = 3.062 Å, c = 17.650 Å, as DFT relaxed it. It started from the Crystallography Open Database's entry 9009647, which PET-MAD relaxed first."], "structure_relaxed_by_PET_MAD": {"cell_angstrom": [[4.592, -2.651, 0.0], [6.123, 5.303, 0.0], [0.0, 0.0, 36.033]], "elements": ["Ti", "Ti", "Ti", "Ti", "Ti", "C", "C", "C", "C", "C", "Ti", "Ti", "Ti", "Ti", "Ti", "C", "C", "C", "C", "C", "Ti", "Ti", "Ti", "Ti", "Ti", "Si", "Si", "Si", "Si", "Si", "Ti", "Ti", "Ti", "Ti", "Ti", "C", "C", "C", "C", "C", "Ti", "Ti", "Ti", "Ti", "Ti", "C", "C", "C", "C", "C", "Ti", "Ti", "Ti", "Ti", "Ti", "Si", "Si", "Si", "Si", "Si", "Mo", "Mo", "Mo", "Mo", "Mo", "Mo", "Mo", "Mo", "Mo", "Mo", "Mo", "Mo", "Mo", "Mo", "Mo", "Mo", "Mo", "Mo", "Mo", "Mo", "Mo", "Mo", "Mo", "Mo"], "positions_angstrom": [[1.576, 0.881, 21.282], [4.556, 0.852, 21.329], [7.622, 0.926, 21.28], [6.043, 3.501, 21.271], [9.196, 3.554, 21.302], [3.058, 1.781, 20.184], [6.083, 1.759, 20.17], [9.159, 1.779, 20.174], [7.63, 4.402, 20.215], [4.598, -0.896, 20.184], [4.57, 2.646, 18.892], [7.637, 2.656, 18.892], [6.116, 5.297, 18.895], [3.049, -0.006, 18.904], [6.108, -0.001, 18.891], [1.521, 0.878, 17.597], [4.578, 0.88, 17.596], [7.638, 0.882, 17.59], [6.11, 3.533, 17.591], [9.172, 3.532, 17.599], [3.049, 1.765, 16.484], [6.11, 1.768, 16.48], [9.172, 1.767, 16.484], [7.644, 4.418, 16.484], [4.58, -0.885, 16.488], [4.581, 2.65, 14.454], [7.652, 2.651, 14.454], [-0.009, 0.005, 14.455], [3.058, -0.006, 14.455], [6.114, -0.004, 14.455], [3.062, 1.768, 12.421], [6.123, 1.768, 12.421], [9.185, 1.768, 12.421], [1.531, -0.884, 12.421], [4.592, -0.884, 12.421], [1.531, 0.884, 11.312], [4.592, 0.884, 11.312], [7.654, 0.884, 11.312], [6.123, 3.535, 11.312], [9.184, 3.535, 11.312], [4.592, 2.651, 10.032], [7.654, 2.651, 10.032], [0.0, -0.0, 10.032], [3.062, -0.0, 10.032], [6.123, -0.0, 10.032], [3.062, 1.767, 8.748], [6.123, 1.767, 8.748], [9.185, 1.767, 8.748], [7.654, 4.419, 8.748], [4.592, -0.884, 8.748], [1.53, 0.884, 7.644], [4.592, 0.884, 7.644], [7.654, 0.884, 7.644], [6.123, 3.535, 7.644], [9.184, 3.535, 7.644], [4.591, 2.65, 5.5], [7.652, 2.65, 5.5], [6.121, 5.301, 5.5], [3.06, -0.002, 5.5], [6.122, -0.002, 5.5], [13.853, 2.526, 23.765], [11.497, 3.834, 23.815], [11.145, 1.193, 23.826], [8.76, 2.424, 23.786], [14.428, 5.105, 23.752], [16.715, 3.785, 23.759], [15.276, 3.164, 26.031], [12.981, 4.46, 26.053], [12.471, 1.811, 26.028], [10.162, 3.162, 26.037], [9.677, 0.481, 26.053], [7.38, 1.786, 26.011], [13.872, 2.478, 28.31], [11.576, 3.804, 28.31], [11.066, 1.152, 28.31], [8.769, 2.478, 28.31], [14.382, 5.129, 28.31], [16.678, 3.804, 28.31], [15.275, 3.141, 30.533], [12.979, 4.466, 30.533], [12.469, 1.815, 30.533], [10.173, 3.141, 30.533], [9.662, 0.489, 30.533], [7.366, 1.815, 30.533]]}, "structure_relaxed_by_DFT": {"cell_angstrom": [[4.592, -2.651, 0.0], [6.123, 5.303, 0.0], [0.0, 0.0, 36.033]], "elements": ["Ti", "Ti", "Ti", "Ti", "Ti", "C", "C", "C", "C", "C", "Ti", "Ti", "Ti", "Ti", "Ti", "C", "C", "C", "C", "C", "Ti", "Ti", "Ti", "Ti", "Ti", "Si", "Si", "Si", "Si", "Si", "Ti", "Ti", "Ti", "Ti", "Ti", "C", "C", "C", "C", "C", "Ti", "Ti", "Ti", "Ti", "Ti", "C", "C", "C", "C", "C", "Ti", "Ti", "Ti", "Ti", "Ti", "Si", "Si", "Si", "Si", "Si", "Mo", "Mo", "Mo", "Mo", "Mo", "Mo", "Mo", "Mo", "Mo", "Mo", "Mo", "Mo", "Mo", "Mo", "Mo", "Mo", "Mo", "Mo", "Mo", "Mo", "Mo", "Mo", "Mo", "Mo"], "positions_angstrom": [[1.574, 0.869, 21.242], [4.569, 0.848, 21.282], [7.622, 0.908, 21.239], [6.042, 3.5, 21.246], [9.194, 3.551, 21.256], [3.059, 1.769, 20.148], [6.092, 1.757, 20.141], [9.159, 1.776, 20.145], [7.632, 4.4, 20.168], [4.6, -0.9, 20.151], [4.572, 2.641, 18.86], [7.637, 2.652, 18.862], [6.116, 5.295, 18.866], [3.054, -0.008, 18.862], [6.11, -0.006, 18.859], [1.523, 0.876, 17.585], [4.58, 0.879, 17.586], [7.642, 0.88, 17.58], [6.11, 3.532, 17.582], [9.173, 3.53, 17.588], [3.051, 1.763, 16.474], [6.112, 1.763, 16.478], [9.174, 1.765, 16.479], [7.646, 4.416, 16.479], [4.584, -0.889, 16.479], [4.593, 2.647, 14.447], [7.646, 2.656, 14.448], [-0.007, -0.004, 14.448], [3.065, -0.005, 14.448], [6.111, 0.0, 14.447], [3.062, 1.768, 12.421], [6.123, 1.768, 12.421], [9.185, 1.768, 12.421], [1.531, -0.884, 12.421], [4.592, -0.884, 12.421], [1.531, 0.884, 11.312], [4.592, 0.884, 11.312], [7.654, 0.884, 11.312], [6.123, 3.535, 11.312], [9.184, 3.535, 11.312], [4.592, 2.651, 10.032], [7.654, 2.651, 10.032], [0.0, -0.0, 10.032], [3.062, -0.0, 10.032], [6.123, -0.0, 10.032], [3.062, 1.767, 8.748], [6.123, 1.767, 8.748], [9.185, 1.767, 8.748], [7.654, 4.419, 8.748], [4.592, -0.884, 8.748], [1.53, 0.884, 7.644], [4.592, 0.884, 7.644], [7.654, 0.884, 7.644], [6.123, 3.535, 7.644], [9.184, 3.535, 7.644], [4.591, 2.65, 5.5], [7.652, 2.65, 5.5], [6.121, 5.301, 5.5], [3.06, -0.002, 5.5], [6.122, -0.002, 5.5], [13.88, 2.548, 23.704], [11.557, 3.867, 23.756], [11.2, 1.194, 23.765], [8.829, 2.451, 23.731], [14.478, 5.141, 23.694], [16.754, 3.819, 23.706], [15.321, 3.175, 25.972], [13.027, 4.494, 25.995], [12.508, 1.839, 25.974], [10.221, 3.176, 25.98], [9.717, 0.502, 25.987], [7.424, 1.83, 25.966], [13.918, 2.501, 28.231], [11.621, 3.827, 28.231], [11.111, 1.175, 28.231], [8.815, 2.501, 28.231], [14.428, 5.152, 28.231], [16.724, 3.827, 28.231], [15.321, 3.164, 30.454], [13.025, 4.489, 30.454], [12.514, 1.838, 30.454], [10.218, 3.164, 30.454], [9.708, 0.512, 30.454], [7.412, 1.838, 30.454]]}, "run_times": ["search of a film's placings with PET-MAD (84 atoms): 35 s on 16 vCPUs (Intel Xeon).", "r²SCAN+rVV10 relaxation of a slab, 5 runs (24 to 84 atoms): 42 to 858 s each on 16 vCPUs (AMD EPYC, Intel Xeon)."]}